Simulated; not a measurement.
{"series": "On MgCl₂(10-14), a reagent hands one CH₃ to one Mg atom, and leaves with one of the surface's halogen atoms", "what_changes": "the reagent", "about": "These values are gathered from the members' own records, and the series may have further members that aren't given here. A pair of members is compared in the methods that have both. The methods disagree on it if two put it in opposite orders, each by more than any stated margin, and it's otherwise too close to tell if one is within that margin. Signs are counted likewise. A percentage is null where the mean size is within the margin. Agreement between methods doesn't show that they're right.", "quantities": [{"quantity": "the adsorption energy, in eV", "methods_and_checks": ["A model of a step in thermal atomic layer etching. Materials and reagents are varied systematically, so this pair needn't be a known or workable etch. A star marks what is bound to the surface. Each gas is the one written molecule, though some would condense or form dimers, as those of Al and Ga do strongly. Plane-wave PAW DFT on slabs in the DFT code, with no zero-point terms. A learned potential proposed the structures, r²SCAN+rVV10 converged them, and any other method is a single point on those. This sort missed our check against the temperatures at which chlorosilanes begin to exchange Cl for F on fluoride powders, which tests only an order. Over 14 cases, the path's highest point over the free reagent in r²SCAN+rVV10 put 16 of 22 like pairs (73%) in the measured order, where the mark was 75% and chance gives 50%. No other reagent or sort of surface was tested. Si(CH₃)₄, which doesn't react, lay above SiCl₄ on 5 of the 5 fluorides that have both values, where the mark was 5 of 6. No single step's measured barrier was found. RPBE has no dispersion term, so can put a state that dispersion binds, as it does a large adsorbed molecule, far too high. The methods' agreement is therefore also counted without it. A search with twice the effort and another seed led DFT to a highest saddle or a product over 0.1 eV lower in 8 of 28 repeated cases (by up to 1.19 eV), and to another sort of outcome in 3. On bare oxides alone, it found a lower one in 4 of 7. "], "members": [{"member": "Al(CH₃)₃", "note": "Cl* + Al(CH₃)₃ → CH₃* + AlCl(CH₃)₂. The gas is bound as an adduct, by its Al to the surface's Cl.", "r²SCAN+rVV10": -1.16, "HSE06-D3(BJ)": -1.2, "rev-vdW-DF2": -0.93, "RPBE": -0.04, "ωB97M-V": -1.16}, {"member": "Ga(CH₃)₃", "note": "Cl* + Ga(CH₃)₃ → CH₃* + GaCl(CH₃)₂. The gas is bound as an adduct, by its Ga to the surface's Cl. Its own record lists a doubt.", "r²SCAN+rVV10": -0.85, "HSE06-D3(BJ)": -0.87, "rev-vdW-DF2": -0.65, "RPBE": 0.25, "ωB97M-V": -0.86}, {"member": "Zn(CH₃)₂", "note": "Cl* + Zn(CH₃)₂ → CH₃* + ZnCl(CH₃).", "r²SCAN+rVV10": -0.61, "HSE06-D3(BJ)": -0.61, "rev-vdW-DF2": -0.36, "RPBE": 0.36, "ωB97M-V": -0.6}], "agreement": {"margin": 0.03, "all methods but RPBE": {"on_each_member's_sign": {"agree": 3, "disagree": 0}, "on_each_pair's_order": {"agree": 3, "disagree": 0}}, "all methods": {"on_each_member's_sign": {"agree": 1, "disagree": 2}, "on_each_pair's_order": {"agree": 3, "disagree": 0}}, "HSE06-D3(BJ) against r²SCAN+rVV10": {"on_each_member's_sign": {"agree": 3, "disagree": 0}, "on_each_pair's_order": {"agree": 3, "disagree": 0}, "mean_difference": -0.02, "mean_absolute_difference_as_percent_of_the_mean_size": 2.3, "mean_absolute_difference_in_changes_between_members_as_percent_of_their_mean_size": 7.3}, "rev-vdW-DF2 against r²SCAN+rVV10": {"on_each_member's_sign": {"agree": 3, "disagree": 0}, "on_each_pair's_order": {"agree": 3, "disagree": 0}, "mean_difference": 0.227, "mean_absolute_difference_as_percent_of_the_mean_size": 26.0, "mean_absolute_difference_in_changes_between_members_as_percent_of_their_mean_size": 9.1}, "ωB97M-V against r²SCAN+rVV10": {"on_each_member's_sign": {"agree": 3, "disagree": 0}, "on_each_pair's_order": {"agree": 3, "disagree": 0}, "mean_difference": 0.0, "mean_absolute_difference_as_percent_of_the_mean_size": 0.8, "mean_absolute_difference_in_changes_between_members_as_percent_of_their_mean_size": 3.6}, "RPBE against r²SCAN+rVV10": {"on_each_member's_sign": {"agree": 1, "disagree": 2}, "on_each_pair's_order": {"agree": 3, "disagree": 0}, "mean_difference": 1.06, "mean_absolute_difference_as_percent_of_the_mean_size": 121.8, "mean_absolute_difference_in_changes_between_members_as_percent_of_their_mean_size": 27.3}}}, {"quantity": "the reaction energy, in eV", "methods_and_checks": ["A model of a step in thermal atomic layer etching. Materials and reagents are varied systematically, so this pair needn't be a known or workable etch. A star marks what is bound to the surface. Each gas is the one written molecule, though some would condense or form dimers, as those of Al and Ga do strongly. Plane-wave PAW DFT on slabs in the DFT code, with no zero-point terms. A learned potential proposed the structures, r²SCAN+rVV10 converged them, and any other method is a single point on those. This sort missed our check against the temperatures at which chlorosilanes begin to exchange Cl for F on fluoride powders, which tests only an order. Over 14 cases, the path's highest point over the free reagent in r²SCAN+rVV10 put 16 of 22 like pairs (73%) in the measured order, where the mark was 75% and chance gives 50%. No other reagent or sort of surface was tested. Si(CH₃)₄, which doesn't react, lay above SiCl₄ on 5 of the 5 fluorides that have both values, where the mark was 5 of 6. No single step's measured barrier was found. RPBE has no dispersion term, so can put a state that dispersion binds, as it does a large adsorbed molecule, far too high. The methods' agreement is therefore also counted without it. A search with twice the effort and another seed led DFT to a highest saddle or a product over 0.1 eV lower in 8 of 28 repeated cases (by up to 1.19 eV), and to another sort of outcome in 3. On bare oxides alone, it found a lower one in 4 of 7. "], "members": [{"member": "Al(CH₃)₃", "note": "Cl* + Al(CH₃)₃ → CH₃* + AlCl(CH₃)₂.", "r²SCAN+rVV10": 0.88, "HSE06-D3(BJ)": 0.92, "rev-vdW-DF2": 0.85, "RPBE": 0.85, "ωB97M-V": 0.89}, {"member": "Ga(CH₃)₃", "note": "Cl* + Ga(CH₃)₃ → CH₃* + GaCl(CH₃)₂. Its own record lists a doubt.", "r²SCAN+rVV10": 1.12, "HSE06-D3(BJ)": 1.15, "rev-vdW-DF2": 1.07, "RPBE": 1.07, "ωB97M-V": 1.14}, {"member": "Zn(CH₃)₂", "note": "Cl* + Zn(CH₃)₂ → CH₃* + ZnCl(CH₃).", "r²SCAN+rVV10": 1.09, "HSE06-D3(BJ)": 1.09, "rev-vdW-DF2": 1.06, "RPBE": 1.05, "ωB97M-V": 1.08}], "agreement": {"margin": 0.03, "all methods but RPBE": {"on_each_member's_sign": {"agree": 3, "disagree": 0}, "on_each_pair's_order": {"agree": 2, "disagree": 0, "too_close_to_tell": 1}}, "all methods": {"on_each_member's_sign": {"agree": 3, "disagree": 0}, "on_each_pair's_order": {"agree": 2, "disagree": 0, "too_close_to_tell": 1}}, "HSE06-D3(BJ) against r²SCAN+rVV10": {"on_each_member's_sign": {"agree": 3, "disagree": 0}, "on_each_pair's_order": {"agree": 2, "disagree": 0, "too_close_to_tell": 1}, "mean_difference": 0.0233, "mean_absolute_difference_as_percent_of_the_mean_size": 2.3, "mean_absolute_difference_in_changes_between_members_as_percent_of_their_mean_size": 16.7}, "rev-vdW-DF2 against r²SCAN+rVV10": {"on_each_member's_sign": {"agree": 3, "disagree": 0}, "on_each_pair's_order": {"agree": 2, "disagree": 0, "too_close_to_tell": 1}, "mean_difference": -0.0367, "mean_absolute_difference_as_percent_of_the_mean_size": 3.6, "mean_absolute_difference_in_changes_between_members_as_percent_of_their_mean_size": 8.3}, "ωB97M-V against r²SCAN+rVV10": {"on_each_member's_sign": {"agree": 3, "disagree": 0}, "on_each_pair's_order": {"agree": 2, "disagree": 0, "too_close_to_tell": 1}, "mean_difference": 0.00667, "mean_absolute_difference_as_percent_of_the_mean_size": 1.3, "mean_absolute_difference_in_changes_between_members_as_percent_of_their_mean_size": 12.5}, "RPBE against r²SCAN+rVV10": {"on_each_member's_sign": {"agree": 3, "disagree": 0}, "on_each_pair's_order": {"agree": 2, "disagree": 0, "too_close_to_tell": 1}, "mean_difference": -0.04, "mean_absolute_difference_as_percent_of_the_mean_size": 3.9, "mean_absolute_difference_in_changes_between_members_as_percent_of_their_mean_size": 8.3}}}]}